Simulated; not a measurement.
{"formula": "ScHfZr", "space_group": "I4mm", "property": "electric field gradients and quadrupole couplings", "method": {"name": "r²SCAN", "program": "dft", "known_error": "In our tests on 74 crystals, 83 quadrupole couplings of various elements lay typically 10% from the measured ones, and within 25% four times in five, though small ones can be far off."}, "notes": ["The gradients are for atoms at rest. Vzz is the tensor's principal value of largest size. A coupling is the size of eQVzz/h, for the isotope's tabulated quadrupole moment Q (Stone, IAEA, INDC(NDS)-0833, 2021).", "Spin–orbit coupling is left out, which can move the gradients at and beside Hf. In our tests it moved some heavy elements' by next to nothing, and Bi's in Bi₂Se₃ by over half."], "caution": "Some of these results are doubtful; see the notes after them.", "values": {"sites": {"Sc": {"Vzz_1e21_V_per_m2": -2.92, "asymmetry": 0.0, "Vzz_axis": "along c", "isotope": "45Sc", "quadrupole_coupling_size_MHz": 15.6, "highest_NQR_line_MHz": 3.33}, "Hf": {"Vzz_1e21_V_per_m2": -4.89, "asymmetry": 0.0, "isotope": "177Hf", "quadrupole_coupling_size_MHz": 399, "highest_NQR_line_MHz": 85.5}, "Zr": {"Vzz_1e21_V_per_m2": -4.13, "asymmetry": 0.0, "isotope": "91Zr", "quadrupole_coupling_size_MHz": 17.6, "highest_NQR_line_MHz": 5.28}}}, "structure": {"cell": {"a": 3.111, "c": 14.553}, "sites": [["Sc", "2a", 0, 0, 0], ["Hf", "2a", 0, 0, 0.3323], ["Zr", "2a", 0, 0, 0.6789]], "relaxed_in": "r²SCAN", "starting_structure": "a calculated one from the Alexandria database"}, "ground_state": {"method": "r²SCAN", "program": "dft", "energy_above_hull_meV_per_atom": 104, "magnetic_order": "none"}, "notes_on_the_results": {"notes": ["At Hf and Zr, a coarser mesh of k-points may change the gradient by up to a quarter, or by 0.04 × 10²¹ V/m² where it is small."]}, "run_times": {"this_property": ["r²SCAN single point with electric field gradients (3 atoms, 15,552 k-points): 23 s on 16 vCPUs (AMD EPYC).", "r²SCAN single point with electric field gradients (3 atoms, 6,561 k-points): 39 s on 4 vCPUs (AMD EPYC).", "Together these used 8.7 vCPU-minutes."]}}